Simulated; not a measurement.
{"formula": "InN", "space_group": "P6_3mc", "property": "a dopant's or impurity's charge states, levels and formation energy", "of": {"defect": "interstitial Au"}, "series": ["Guests between the atoms in InN (P6_3mc)", "Au between the atoms in different crystals"], "results": {"r²SCAN": {"method": {"name": "r²SCAN supercell at one k-point, searched from several starting structures in PBEsol, corrected for its size, and set against HSE06's band edges, with the energies of the states that are stable or nearly so from a larger supercell of 140 atoms at four k-points", "program": "VASP 6.6.1 for the supercells and the alignment of the band edges, and our DFT code for the host's permittivities, gap in HSE06 and competing phases, with our own scripts for the search, the relaxations and the size correction", "known_error": "As it's run here, against 10 measured levels of interstitials (all in Si or Ge), this method was 0.08 eV off on average, or 7% of the gap (18% at worst), where guessing mid-gap is 27% off. Any that it didn't find in the gap (2) count as at its edge. That passed our mark. As it's run here, against 33 measured levels of 4d and 5d metals on a site (21 in Si or Ge), this method was 0.18 eV off on average, or 14% of the gap (35% at worst), and mostly too high, where guessing mid-gap is 26% off. Any that it didn't find in the gap (5) count as at its edge. That passed our mark. For impurities of all sorts it missed our pass mark in Ge, since it lacked over a fifth of the levels and it often mistook the change from one guest to another: 29 levels were 24% of the gap off on average, and mostly too high. The tests of the method as it's run here weren't blind: the calculation, and our rules for which values count, were refined after results on those cases had been seen, though nothing was fitted to them. Formation energies were checked only for 8 interstitial 3d metals in Si, and were 0.43 eV (16%) from measured ones on average, and mostly too low.", "formation_energies": "They are VASP's, all lowered by 0.09 eV, which is our DFT code's difference from it on single points at a charge of +1, each with its own elements. That is because VASP's PAW files here are lighter."}, "values": {"host_band_gap_in_HSE06_eV": 0.68, "stable_charges": [1, 0], "further_charges_may_be_stable": true, "transition_levels": [{"charges": "+1/0", "rests_on": "a hydrogen-like model with r²SCAN's band mass", "above_valence_band_eV": 0.67, "below_conduction_band_eV": 0.01, "kind": "shallow donor"}], "formation_energy_with_fermi_level_at_valence_band_top_eV": {"+2": 4.3, "+1": 3.5, "0": 4.17}, "formation_energy_with_fermi_level_in_mid_gap_eV": 3.84, "growth_for_these_energies": {"chemical_potentials_from_elements_at_0_K_eV": {"Au": -0.94}, "in_equilibrium_with": ["elemental In", "solid AuIn₂ from the Materials Project"]}}, "bader_charges": {"method": "Bader's partition of r²SCAN's density in our DFT code, on VASP's structures and spins, in units of e. They are usually much smaller than formal charges.", "by_the_cell's_charge": {"+1": {"guest": 0.03, "nearest_neighbours": [{"element": "N", "count": 2, "mean_charge": -1.41, "in_the_perfect_crystal": -1.55}]}}}, "second_code": {"method": "Our DFT code repeated the stable states in r²SCAN as single points on VASP's structures and spins, with its own PAW files and its own energies of the elements. It then searched each for a lower electronic state, with the spin free and the atoms held. The structures, the band edges, any change in a larger supercell and any hydrogen-like estimate are taken from the first calculation, so those aren't checked.", "formation_energy_from_the_elements_in_mid_gap": {"VASP_eV": 2.99, "dft_eV": 2.9, "difference_as_percent": -3.1}, "search_by_charge": {"+1": "It found no state more than 0.05 eV lower."}}}, "HSE06": {"method": {"name": "HSE06 supercell at one k-point, with the atoms relaxed from where r²SCAN left them after a search in PBEsol, and corrected for its size, with r²SCAN's changes of energy in a larger supercell of 140 atoms at four k-points", "program": "Our DFT code, after the semilocal runs in VASP 6.6.1, with our own scripts for the search, the relaxations and the size correction", "known_error": "As it's run here, against 9 measured levels of interstitials (all in Si or Ge), this method was 0.13 eV off on average, or 12% of the gap (28% at worst), where guessing mid-gap is 26% off. Any that it didn't find in the gap (2) count as at its edge. That missed our pass mark, since it lacked over a fifth of the levels. It gave no value for 1 more. As it's run here, against 33 measured levels of 4d and 5d metals on a site (21 in Si or Ge), this method was 0.12 eV off on average, or 10% of the gap (32% at worst), and mostly too high, where guessing mid-gap is 26% off. Any that it didn't find in the gap (6) count as at its edge. That passed our mark. For impurities of all sorts it missed our pass mark in Ge, since it lacked over a fifth of the levels and it often mistook the change from one guest to another: 30 levels were 24% of the gap off on average, and mostly too high. The tests of the method as it's run here weren't blind: the calculation, and our rules for which values count, were refined after results on those cases had been seen, though nothing was fitted to them."}, "values": {"host_band_gap_eV": 0.68, "stable_charges": [1, 0], "further_charges_may_be_stable": true, "transition_levels": [{"charges": "+1/0", "rests_on": "a hydrogen-like model with r²SCAN's band mass", "above_valence_band_eV": 0.68, "below_conduction_band_eV": 0.0, "kind": "shallow donor"}]}}, "DD-RSH-CAM": {"method": {"name": "DD-RSH-CAM supercell at one k-point, with the atoms relaxed from where r²SCAN left them after a search in PBEsol, and corrected for its size, with r²SCAN's changes of energy in a larger supercell of 140 atoms at four k-points", "program": "Our DFT code, after the semilocal runs in VASP 6.6.1, with our own scripts for the search, the relaxations and the size correction", "known_error": "As it's run here, against 9 measured levels of interstitials (all in Si or Ge), this method was 0.23 eV off on average, or 20% of the gap (54% at worst), and mostly too high, where guessing mid-gap is 26% off. Any that it didn't find in the gap (2) count as at its edge. That missed our pass mark, since it lacked over a fifth of the levels. It gave no value for 1 more. As it's run here, against 31 measured levels of 4d and 5d metals on a site (21 in Si or Ge), this method was 0.17 eV off on average, or 13% of the gap (32% at worst), and mostly too high, where guessing mid-gap is 25% off. Any that it didn't find in the gap (6) count as at its edge. That passed our mark. It gave no value for 2 more. For impurities of all sorts it missed our pass mark in Ge, since it lacked over a fifth of the levels and it often mistook the change from one guest to another: 30 levels were 23% of the gap off on average, and mostly too high. The tests of the method as it's run here weren't blind: the calculation, and our rules for which values count, were refined after results on those cases had been seen, though nothing was fitted to them."}, "values": {"host_band_gap_eV": 0.68, "stable_charges": [1, 0], "further_charges_may_be_stable": true, "transition_levels": [{"charges": "+1/0", "rests_on": "a hydrogen-like model with r²SCAN's band mass", "above_valence_band_eV": 0.68, "below_conduction_band_eV": 0.0, "kind": "shallow donor"}]}}}, "agreement": "The functionals r²SCAN, HSE06 and DD-RSH-CAM agree that this defect can turn positive (a donor level), and that it is stable at a charge of +1 and 0. A level counts here however deep it is, and needn't dope the crystal. Further charges may be stable in each. The one level that can be compared is (+1/0): r²SCAN, HSE06 and DD-RSH-CAM make it shallow by the same hydrogen-like model, and differ by 1% of the gap. These results aren't independent: the hybrids start from r²SCAN's structures and spins, or from each other's, and try no other charge, and r²SCAN takes HSE06's band edges.", "formation_energy_from_the_elements_in_mid_gap": {"about": "The guest comes from its element at 0 K, and any atom that it replaces returns to its own, so no compound limits their chemical potentials. The Fermi level is in the middle of HSE06's gap, and each method has its own lowest charge there. The elements have r²SCAN's structures and magnetic orders in each method, but for weak moments and moves worth under 0.05 eV, and any change that r²SCAN found in a larger supercell is added in each. Unless it's noted otherwise, the r²SCAN and rev-vdW-DF2 values are VASP's, shifted by our DFT code's difference from it on single points in r²SCAN. The HSE06 value comes from the same code and supercells as its levels, with no dispersion forces. The rev-vdW-DF2 value comes from single points in VASP on r²SCAN's structures and spins, at each charge within 0.5 eV of the lowest in r²SCAN. HSE06's and rev-vdW-DF2's formation energies haven't been checked against measurements.", "r²SCAN": {"program": "VASP, shifted towards our DFT code", "charge": 1, "energy_eV": 2.9}, "HSE06": {"program": "our DFT code", "charge": 1, "energy_eV": 3.04, "by_charge_with_fermi_level_at_valence_band_top_eV": {"+1": 2.7}}, "rev-vdW-DF2": {"program": "VASP, shifted towards our DFT code", "charge": 1, "energy_eV": 3.0}, "agreement": {"on_the_sign": "they agree", "spread_eV": 0.14, "spread_as_percent_of_the_mean_size": 5}}, "explaining_quantities": {"about": "These are for the first supercell, and the charges that came out stable, except those whose energy is only an estimate. Each functional relaxes from the last one's structure, and stops once it's predicted to gain under 8 meV more (16 in r²SCAN, after its first step), so distances may be a few hundredths of an Å off its own minimum, or still the last one's. One k-point can split bonds that should be equal, by as much as 6% for a soft centre in a narrow gap, and so a splitting of that size doesn't show a real distortion. A guest's move off its site may be false too. Orbitals are Kohn–Sham ones at the supercell's one k-point, which misses the band edges, and count from that functional's own valence-band top with no correction for the cell's charge, so they aren't transition levels. The nearest atoms needn't all be bonded.", "host_band_edges_on_r²SCAN's_structure_with_the_mean_potentials_aligned": {"r²SCAN": {"valence_band_top_eV": 0.0, "conduction_band_bottom_eV": 0.08}, "HSE06": {"valence_band_top_eV": -0.49, "conduction_band_bottom_eV": 0.19}}, "host_static_permittivity_in_HSE06_principal_values": [12.0, 12.0, 13.5], "r²SCAN": {"moments_and_shares": "within VASP's atomic spheres", "by_charge": {"+1": {"nearest_atoms_Å": {"N": [2.02, 2.15], "In": [2.5, 2.64]}, "largest_move_of_a_host_atom_Å": 1.18, "the_cell's_moment_μB": 0, "highest_filled_orbital": {"eV": -0.15, "percent_on_the_guest": 2}, "lowest_empty_orbital": {"eV": 1.36, "percent_on_the_guest": 2}}}}, "HSE06": {"moments_and_shares": "Hirshfeld's and Voronoi's, in our DFT code", "by_charge": {"+1": {"nearest_atoms_Å": {"N": [2.0, 2.13], "In": [2.5, 2.62]}, "largest_move_of_a_host_atom_Å": 1.19, "the_cell's_moment_μB": 0, "highest_filled_orbital": {"eV": -0.2, "percent_on_the_guest": 2}, "lowest_empty_orbital": {"eV": 1.97, "percent_on_the_guest": 1}}}}, "DD-RSH-CAM": {"moments_and_shares": "Hirshfeld's and Voronoi's, in our DFT code", "by_charge": {"+1": {"nearest_atoms_Å": {"N": [2.01, 2.14], "In": [2.51, 2.62]}, "largest_move_of_a_host_atom_Å": 1.19, "the_cell's_moment_μB": 0, "highest_filled_orbital": {"eV": -0.23, "percent_on_the_guest": 2}, "lowest_empty_orbital": {"eV": 2.13, "percent_on_the_guest": 1}}}}}, "structure": {"host": {"relaxed_in": "r²SCAN", "relaxed_by": "our DFT code", "cell": {"a": 3.547, "c": 5.722}, "sites": [["In", "2b", "1/3", "2/3", 0], ["N", "2b", "1/3", "2/3", 0.3794]], "starting_structure": "a measured one from the Crystallography Open Database"}, "defect_in_r²SCAN": {"supercell_vectors_Å": [[10.642, 0.0, 0.0], [5.321, 9.217, 0.0], [0.0, 0.0, 11.444]], "the_16_nearest_atoms_from_the_guest_by_charge_Å": {"+1": [["N", -0.63, -0.38, 1.87], ["N", 0.99, 0.55, -1.83], ["In", -1.05, -0.63, -2.17], ["In", 1.31, 0.73, 2.17], ["In", 1.04, 2.62, -1.03], ["In", 2.8, -0.44, -1.04], ["N", 1.12, 2.66, 1.16], ["N", 2.88, -0.39, 1.16], ["In", -2.51, 0.63, 1.93], ["In", -0.69, -2.52, 1.92], ["N", -2.71, 0.65, -2.0], ["N", -0.77, -2.71, -2.0], ["In", -2.49, 2.58, -1.06], ["N", -2.46, 2.63, 1.12], ["In", 1.01, -3.49, -1.06], ["N", 1.06, -3.47, 1.11]]}}}, "notes": {"on all the methods": ["Charges from +3 to +1 were calculated, in a supercell of 72 atoms whose images lie 10.6 Å apart. There, at one mean-value k-point, away from Γ, VASP relaxed 69 defect structures with PBEsol, and then, with r²SCAN, the best at each charge that the defect held. A relaxation stops, often at its first step in the second functional, once it is predicted to gain under 4 meV more in the first or 8 meV in the second (16 after its first step), and that gain is counted. One that runs out of steps may have up to 50 meV left. The size correction (after Kumagai and Oba) uses a static permittivity of 12.0 to 13.5 by axis, from our DFT code's perturbation theory with HSE06. That permittivity may not be converged. Of the structures in PBEsol, 48 began from random places, at charges of +2 and +1, and eight of these came to no usable end. An earlier best structure at each such charge was also relaxed further in PBEsol, towards a tolerance of 0.2 meV. Where PBEsol left other forms near the best there, the lowest few were relaxed in r²SCAN too. Last, six in PBEsol began from the best structure of a nearby charge. That stage, with its finds carried to nearby charges, lowered the first supercell's own state by 0.38 eV at +1.", "Only its likeliest places and some random ones were calculated, so a lower one may have been missed.", "A guest that takes a host atom's site, and leaves that atom between the others, can count as this defect too, but the search often misses such forms. The values aren't compared with those of the two as separate defects, which may cost less.", "With so narrow a gap in r²SCAN the bands are far from parabolic, so the band mass is rough, and so is a shallow level's depth.", "Only the nearest neighbours are listed, so longer bonds may be left out.", "Every value leaves out spin–orbit coupling. It is strong in the 5d shell of Au, so any level or spin that involves that shell is less sure.", "The host was relaxed with its symmetry kept. On a coarser k-mesh that both codes took, VASP's gap with the supercell's PAW files differs from our DFT code's in HSE06 by −0.010 eV (−1.4%), and in DD-RSH-CAM by +0.002 eV (+0.3%).", "DD-RSH-CAM's share of exact exchange comes from the electronic permittivity in HSE06, since r²SCAN nearly closes the gap, and wasn't made self-consistent. Fitted to the screening in the random-phase approximation on r²SCAN's bands, its inverse range is 1.35 Å⁻¹.", "The search can still miss a lower structure. In 91 settled defects of a random sample, twelve further random starting structures at each charge that they held lowered the least energy at some Fermi level by over 0.1 eV in 11, in r²SCAN's first supercell. The median of those falls was 0.4 eV (17% of the gap), and the largest 1.9 eV. Counting unstable charges too, 27 of 424 states fell by over 0.1 eV. This record's search had one more round than was tested there, and how often that still misses a structure wasn't measured.", "At a charge of +1, the search's last stage replaced its earlier state, for a gain of under 0.5 eV. That earlier state could still be the lower in a larger supercell or a hybrid.", "To scale any error here, 0.1 eV is 15% of this crystal's gap in HSE06. The tests and other runs of ours that the methods' notes cite mostly used earlier builds of the programs."], "on r²SCAN": ["Aligned by the mean electrostatic potential, HSE06's valence-band top lies 0.49 eV below r²SCAN's, and its conduction-band bottom 0.11 eV above r²SCAN's, whose gap is 0.08 eV with the supercell's settings. Unless it is said below, a deep level stays put while those edges move, so its depth changes by that edge's shift.", "With r²SCAN, VASP also relaxed the states that are stable or nearly so in a larger supercell, of 140 atoms whose images lie 13.6 Å apart, and corrected them likewise. That changed their energies by +0.01 eV at +1. In that cell they and the perfect crystal were last relaxed with four k-points in place of one, which by itself changed their energies by up to 0.01 eV. The results include those changes, while the structures are the first cell's. Any other charge takes the change of the nearest one that was repeated. Counting from the valence-band top, the first cell alone gave (+1/0) shallow, under 0.01 eV from the conduction-band bottom by a hydrogen-like model.", "The level (+1/0) is shallow: no supercell had that charge, and a hydrogen-like model with a calculated band mass of 0.062 free-electron masses binds it by under 0.01 eV.", "At a charge of +1, it has 2 N at 2.02 to 2.15 Å, and one In atom has moved 1.2 Å away from it.", "By these energies the crystal can't form from N₂ at 1000 K and 1 bar (−1.03 eV for N), so the growth that needs the least of that gas is taken, whether or not it is the best. From its element at 0 K, whatever else that would form, it costs 0.94 eV less.", "Where Au has a partly filled d or f shell, its levels are less sure, since r²SCAN misplaces such a shell. No run was made at a charge of 0, so a deeper state there isn't ruled out. No run was made at a negative charge, since the search stops where PBEsol shows no level of the defect's own for more electrons, so such a state isn't ruled out.", "With the Fermi level at the valence-band top, the formation energy is 4.73 eV at a charge of +3. By these runs that charge is never stable, and in a larger cell the defect may not keep it.", "At a charge of +2, where it isn't stable, the last carriers may be the band's own, which only so small a cell holds near the defect.", "The chemical potentials rest on energies at 0 K in r²SCAN, by our DFT code, of the elements, the host and any competing phases, each relaxed within its symmetry and searched for lower magnetic states in small cells. Those phases were picked from lists of known and predicted crystals by earlier calculations and learned potentials' estimates, so one may have been missed. Unmeasured cells that seem to be only the host with a little of the guest weren't counted."], "on HSE06": ["Our DFT code then relaxed the perfect cell and three of the defect's structures in HSE06, on the same lattice. The perfect cell's atoms hardly moved. The valence-band top and the gap of 0.68 eV are HSE06's by our DFT code for the crystal's own cell, whose atoms were relaxed likewise, but on a k-mesh and with its symmetry kept. That hardly changed the gap.", "At each structure's end our DFT code searched for a lower electronic state, with the net spin free. The atoms were held in that search, so it can miss a state that is lower only once they have moved. For the states that count it found none more than 0.03 eV lower.", "With r²SCAN, VASP also relaxed the states that are stable or nearly so in a larger supercell, of 140 atoms whose images lie 13.6 Å apart, and corrected them likewise. That changed their energies by +0.01 eV at +1. In that cell they and the perfect crystal were last relaxed with four k-points in place of one, which by itself changed their energies by up to 0.01 eV. HSE06 wasn't run in that cell, and its energies at those charges are given the same changes. Any other charge takes the change of the nearest one that was repeated.", "As the Fermi level rises through the gap, the defect's charge goes from +1 to 0. (+1/0) is shallow: no supercell had that charge, and a hydrogen-like model with a calculated band mass of 0.062 free-electron masses binds it by under 0.01 eV. No negative state was found to be stable in the gap.", "Counting from the valence-band top, the study from r²SCAN's energies, in the same gap, has (+1/0) shallow, under 0.01 eV from the conduction-band bottom by a hydrogen-like model.", "At a charge of +1, it has 2 N at 2.00 to 2.13 Å, and one In atom has moved 1.2 Å away from it.", "The defect's own relaxation in HSE06 gained 0.05 eV at +3, 0.16 eV at +2 and 0.02 eV at +1.", "Where Au has a partly filled d or f shell, its levels are less sure, since its starting structures and spins come from semilocal functionals, and a hybrid too can misplace such a shell. No run was made at a charge of 0, so a deeper state there isn't ruled out. No run was made at a negative charge, since the search stops where PBEsol shows no level of the defect's own for more electrons, so such a state isn't ruled out.", "A shallow level's depth isn't the hybrid's own, since the model takes the mass and permittivity that the study in r²SCAN used."], "on DD-RSH-CAM": ["Our DFT code then relaxed the perfect cell and three of the defect's structures in DD-RSH-CAM, on the same lattice. The perfect cell's atoms hardly moved. The valence-band top and the gap of 0.68 eV are DD-RSH-CAM's by our DFT code for the crystal's own cell, whose atoms were relaxed likewise, but on a k-mesh and with its symmetry kept. That hardly changed the gap. DD-RSH-CAM's share of exact exchange falls from 100% at short range to 14% at long range, which is the inverse of the crystal's electronic permittivity, and is half way between at 0.4 Å.", "At each structure's end our DFT code searched for a lower electronic state, with the net spin free. The atoms were held in that search, so it can miss a state that is lower only once they have moved. For the states that count it found none more than 0.03 eV lower.", "With r²SCAN, VASP also relaxed the states that are stable or nearly so in a larger supercell, of 140 atoms whose images lie 13.6 Å apart, and corrected them likewise. That changed their energies by +0.01 eV at +1. In that cell they and the perfect crystal were last relaxed with four k-points in place of one, which by itself changed their energies by up to 0.01 eV. DD-RSH-CAM wasn't run in that cell, and its energies at those charges are given the same changes. Any other charge takes the change of the nearest one that was repeated.", "As the Fermi level rises through the gap, the defect's charge goes from +1 to 0. (+1/0) is shallow: no supercell had that charge, and a hydrogen-like model with a calculated band mass of 0.062 free-electron masses binds it by under 0.01 eV. No negative state was found to be stable in the gap.", "Counting from the valence-band top, the study from r²SCAN's energies, in HSE06's gap of 0.7 eV, has (+1/0) shallow, under 0.01 eV from the conduction-band bottom by a hydrogen-like model.", "At a charge of +1, it has 2 N at 2.01 to 2.14 Å, and one In atom has moved 1.2 Å away from it.", "The defect's own relaxation in DD-RSH-CAM gained 0.05 eV at +3, 0.17 eV at +2 and 0.02 eV at +1.", "Where Au has a partly filled d or f shell, its levels are less sure, since its starting structures and spins come from semilocal functionals, and a hybrid too can misplace such a shell. No run was made at a charge of 0, so a deeper state there isn't ruled out. No run was made at a negative charge, since the search stops where PBEsol shows no level of the defect's own for more electrons, so such a state isn't ruled out.", "A shallow level's depth isn't the hybrid's own, since the model takes the mass and permittivity that the study in r²SCAN used."]}, "run_times": ["HSE06 single point, with a search for lower states, in our DFT code (72 atoms): 283 s on 8 vCPUs (AMD EPYC).", "HSE06 relaxation, with a search for lower states, in our DFT code, 4 runs (72 to 73 atoms): 118 to 1,365 s each on 8 vCPUs (AMD EPYC, Intel Xeon).", "HSE06 band edges of the host in our DFT code (4 atoms): 7 s on 16 vCPUs (AMD EPYC).", "HSE06 relaxation of the host's own cell in our DFT code (4 atoms): 11 s on 8 vCPUs (AMD EPYC).", "DD-RSH-CAM single point, with a search for lower states, in our DFT code (72 atoms): 389 s on 8 vCPUs (AMD EPYC).", "DD-RSH-CAM relaxation, with a search for lower states, in our DFT code, 4 runs (72 to 73 atoms): 257 to 2,248 s each on 8 vCPUs (AMD EPYC).", "DD-RSH-CAM band edges of the host in our DFT code, 2 runs (4 atoms): 10 to 19 s each on 16 vCPUs (AMD EPYC, Intel Xeon).", "DD-RSH-CAM relaxation of the host's own cell in our DFT code (4 atoms): 12 s on 8 vCPUs (AMD EPYC).", "HSE06 single point of a reference in our DFT code (1 atoms): 36 s on 8 vCPUs (AMD EPYC).", "r²SCAN single point, with a search for lower states, in our DFT code, 2 runs (72 to 73 atoms): 39 to 60 s each on 8 vCPUs (AMD EPYC).", "r²SCAN single point of a reference in our DFT code (1 atoms): 6 s on 8 vCPUs (Intel Xeon)."]}